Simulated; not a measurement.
{"formula": "PdSeO3", "space_group": "P2_1/m", "property": "dielectric response", "method": {"name": "r²SCAN perturbation theory for the field, and r²SCAN+rVV10 finite displacements for the vibrations, at 0 K", "program": "dft", "known_error": "In our tests against measurements, in r²SCAN, electronic permittivities under 5, in transition metals' compounds, were typically 10% off (4 crystals), and static ones under 20 were 4% off (85, mostly measured at room temperature)."}, "notes": ["In our tests on crystals that have gaps under 1.5 eV and no Pb or Bi, the electronic permittivity was up to 40% off.", "The indices and the reflectance, at normal incidence, hold well below the gap and above the vibrations, and the polarisability is by Clausius and Mossotti's relation. A single permittivity is a mean over directions, and the single index and the reflectance follow from the mean electronic permittivity. The principal indices are listed lowest first, and the birefringence is their spread.", "Tensors have x along a and y in the plane of a and b, and a Born tensor is that of the atom at its site's listed position, with a row for each direction of the field. An element's sites are numbered in the structure's order.", "The listed frequencies are harmonic, at Γ and transverse, with each degenerate set given once. Stability away from Γ wasn't calculated.", "The remaining notes are on the crystal's structure and ground state.", "In our tests on compounds of Rh, Ir, Pd, Pt or Au with oxygen or a halogen, the gap in r²SCAN+rVV10 was typically 30 to 50% narrower than HSE06's, which may itself be too wide."], "structure": {"cell": {"a": 3.87, "b": 6.385, "c": 6.112, "beta": 96.4}, "sites": [["Pd", "2a", 0, 0, 0], ["Se", "2e", 0.4376, 0.25, 0.6696], ["O", "2e", 0.2926, 0.25, 0.9411], ["O", "4f", 0.2966, 0.5395, 0.2901]], "relaxed_in": "r²SCAN+rVV10", "starting_structure": "a measured one from the Crystallography Open Database"}, "values": {"static_permittivity": 6.62, "electronic_permittivity": 4.82, "ionic_permittivity": 1.81, "refractive_index": 2.19, "principal_refractive_indices": [1.964, 2.235, 2.367], "birefringence": 0.402, "reflectance_below_the_gap": 0.14, "electronic_polarisability_Å3_per_formula_unit": 10.0, "static_permittivity_tensor": [[7.32, 0, -0.62], [0, 7.3, 0], [-0.62, 0, 5.25]], "electronic_permittivity_tensor": [[4.95, 0, 0.21], [0, 5.6, 0], [0.21, 0, 3.9]], "born_charges_e": [{"site": "Pd", "mean": 1.55, "tensor": [[1.63, 0.87, 0.72], [0.63, 1.76, -1.35], [0.24, -0.73, 1.25]]}, {"site": "Se", "mean": 2.85, "tensor": [[3.07, 0, -1.36], [0, 3.16, 0], [-0.31, 0, 2.32]]}, {"site": "O1", "mean": -1.37, "tensor": [[-1.47, 0, 1.6], [0, -1.61, 0], [0.59, 0, -1.02]]}, {"site": "O2", "mean": -1.51, "tensor": [[-1.61, -0.63, -0.48], [-1.0, -1.66, -0.49], [-0.26, 0.07, -1.27]]}], "infrared_active_frequencies_cm-1": [102, 149, 166, 224, 228, 250, 286, 345, 439, 470, 549, 578, 585, 707, 779], "permittivity_that_each_adds": [0.11, 0.0, 0.16, 0.03, 0.04, 0.01, 0.22, 0.17, 0.06, 0.0, 0.17, 0.34, 0.18, 0.23, 0.1], "other_optical_frequencies_cm-1": [136, 140, 170, 207, 280, 417, 429, 518, 568, 579, 757, 780], "highest_polar_longitudinal_frequency_cm-1": 806}, "ground_state": {"method": "r²SCAN+rVV10", "program": "dft", "energy_above_hull_meV_per_atom": 5, "magnetic_order": "none"}, "notes_on_the_results": {"notes": ["Light that passes straight through the layers has indices of 2.223 and 2.367, which differ by 0.144.", "For a field straight across the layers the static permittivity is 5.25. Of the 1.81 that the ions add to the mean permittivity, 0.34 comes from the vibration at 578 cm⁻¹ (kinetic energy 94% O), 0.23 from that at 707 cm⁻¹ (83% O and 17% Se) and 0.22 from that at 286 cm⁻¹ (38% Pd, 36% Se and 26% O). The lowest vibration that adds 0.1 or more is at 102 cm⁻¹ (67% Pd, 18% Se and 15% O), and adds 0.11. The polar vibrations' mean frequency, weighted by what each adds and taken over inverse squares, is 271 cm⁻¹.", "The lowest optical vibration's kinetic energy is 67% Pd, 18% Se and 15% O, and the highest one's 90% O.", "The structure's symmetry forbids piezoelectricity."]}, "run_times": {"this_property": ["r²SCAN+rVV10 finite-difference Γ-point phonons with their ground state (10 atoms, 108 k-points): 57 s on 16 vCPUs (AMD EPYC).", "r²SCAN DFPT permittivity and Born charges with their ground state (10 atoms, 108 k-points, 108-point k-mesh for the density and further k-points of its own for the field's response): 18 s on 16 vCPUs (AMD EPYC).", "Together these used 20 vCPU-minutes."]}}